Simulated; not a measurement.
{"formula": "AlCr3O6", "space_group": "P-3m1", "property": "a calculation that gave no result", "of": {"calculation": "magnetocrystalline anisotropy", "settings": {"functional": "r2SCAN", "self-consistent": false}}, "method": {"name": "magnetocrystalline anisotropy, for the crystal as relaxed in r²SCAN+U (U = 1 eV on Cr)", "program": "dft"}, "notes": ["The remaining notes are on the crystal's structure and ground state.", "In our tests on oxides, the gap in r²SCAN with a U missed measured ones by 0.5 eV on average, and was about as often too wide as too narrow.", "r²SCAN+U can choose the wrong magnetic order, or give one to a crystal that really has none."], "caution": "The crystal's structure or ground state is in some doubt; see the notes after the results.", "structure": {"cell": {"a": 5.805, "c": 14.157}, "sites": [["Al", "2c", 0, 0, 0.3726], ["Al", "2d", "1/3", "2/3", 0.046], ["Cr", "1a", 0, 0, 0], ["Cr", "2d", "1/3", "2/3", 0.6702], ["Cr", "3f", 0.5, 0, 0.5], ["Cr", "6i", 0.1701, 0.8299, 0.8324], ["O", "2c", 0, 0, 0.2441], ["O", "2d", "1/3", "2/3", 0.4355], ["O", "2d", "1/3", "2/3", 0.9184], ["O", "6i", 0.162, 0.838, 0.0817], ["O", "6i", 0.1686, 0.8314, 0.5839], ["O", "6i", 0.4816, 0.5184, 0.7581]], "relaxed_in": "r²SCAN+U (U = 1 eV on Cr)", "starting_structure": "a calculated one from the Materials Project"}, "ground_state": {"method": "r²SCAN+U", "program": "dft", "energy_above_hull_meV_per_atom": 80, "magnetic_order": "ferrimagnetic", "kind_of_order_is_decided_in_this_method": false}, "notes_on_the_results": {"notes": ["The anisotropy is not settled, since the spins' response to spin–orbit coupling comes out unstable. An unstable response may be the method's fault, or the calculated collinear order may be no minimum.", "The remaining notes are on the crystal's structure and ground state.", "The magnetic order is undecided, since the lowest states are too close to rank with confidence. Its opposed Cr moments are equal, as in an antiferromagnet, and it counts as ferrimagnetic only because no symmetry relates their sites.", "In rougher runs, whose k-points may differ, another magnetic order lies only 1.2 meV per Cr above the one that is given, and has a gap in r²SCAN+U that is about 0.4 eV wider.", "In its magnetic order, a distortion shifts atoms by up to 0.02 Å, which is averaged out in the structure that is given."]}, "run_times": {"this_calculation": ["r²SCAN single point with force-theorem magnetic anisotropy, stopped by an error, 3 runs (40 atoms, 30 k-points, spin-polarised): 1.9 to 3.6 min each on 16 vCPUs, summing to 8.7 min."]}}